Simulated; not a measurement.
{"formula": "Zn2Mn3O8", "space_group": "C2/m", "property": "band gap", "method": {"name": "HSE06, without phonons or spin–orbit coupling", "program": "dft", "known_error": "In our tests on 44 magnetic insulators of 3d metals, HSE06 missed the measured gap, mostly an edge of absorption, by 0.7 eV on average, and was usually too wide."}, "notes": ["The least direct gap is taken within one spin.", "HSE06's band edges were sought on its k-mesh, at points where the ground state's bands lie at or near their edges, and where its own levels pointed to a narrower gap. So a place that symmetry doesn't fix is usually taken from those bands, and is only rough.", "Excitations within a partly filled d shell can absorb light far below this gap.", "Coordinates of k are in the reciprocal axes of the conventional cell.", "The remaining notes are on the crystal's structure and ground state.", "r²SCAN+U can choose the wrong magnetic order, or give one to a crystal that really has none."], "caution": "The crystal's structure or ground state is in some doubt; see the notes after the results.", "structure": {"cell": {"a": 9.71, "b": 5.685, "c": 4.921, "beta": 101.6}, "sites": [["Zn", "4i", 0.2929, 0, 0.9021], ["Mn", "2a", 0, 0, 0], ["Mn", "4h", 0, 0.2551, 0.5], ["O", "4i", 0.1007, 0, 0.3684], ["O", "4i", 0.3943, 0, 0.6003], ["O", "8j", 0.115, 0.227, 0.865]], "relaxed_in": "r²SCAN+U (U = 1.7 eV on Mn)", "starting_structure": "a calculated one from the Open Quantum Materials Database"}, "values": {"band_gap_eV": 3.06, "gap_type": "indirect", "valence_top_at": "near k = (0.21, 0, −0.26)", "conduction_bottom_at": "near k = (0.55, 0, −0.42)", "least_direct_gap_eV": 3.1, "least_direct_gap_at": "near k = (0.48, 0, −0.38)", "sizes_of_the_largest_moments_within_atomic_spheres_μB": {"Mn": 2.65}}, "ground_state": {"method": "r²SCAN+U", "program": "dft", "energy_above_hull_meV_per_atom": 10, "band_gap_eV": 1.76, "magnetic_order": "ferromagnetic", "kind_of_order_is_decided_in_this_method": false}, "notes_on_the_results": {"notes": ["At their nearest, the two edges' k-points lie 0.27 Å⁻¹ apart.", "Both edges belong to the majority spin.", "The remaining notes are on the crystal's structure and ground state.", "The crystal lies 10 meV per atom above another structure of this formula, one built by analogy with a form of Co₂Mn₃O₈, in space group Pmn2_1.", "The magnetic order is undecided, since the lowest states are too close to rank with confidence.", "The gap depends on the order: in r²SCAN+U and on the same k-points, another state, with opposed spins and no net moment, has a gap that is 0.11 eV wider."]}, "run_times": {"this_property": ["HSE06 single point with band energies (13 atoms, 50 k-points, bands at 9 k-points, spin-polarised): 42 s on 16 vCPUs (AMD EPYC)."]}}